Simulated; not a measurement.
{"formula": "Cs2CeAsS3Cl2", "space_group": "Pnma", "property": "magnetic ordering temperature, exchange couplings and magnons", "method": {"name": "r²SCAN linear response, with a classical Monte Carlo", "program": "The DFT code and UppASD 6.0.2", "known_error": "Our tests had too few crystals with such spins to give its error."}, "notes": ["These values belong to the calculated collinear order, which may well not be the real one, and another order would have others.", "The spins are turned slightly, with all the electrons free to relax, and the energy is mapped on E = −Σ J e·e over pairs of unit vectors, so a positive J favours parallel spins.", "The response is on a k-mesh of 30 points, with 372 empty bands and a smearing of 0.05 eV.", "The Curie–Weiss temperature is much rougher than an ordering temperature, and can have the wrong sign where couplings compete.", "With the same couplings, quantum spins S would have mean-field and Curie–Weiss temperatures (S + 1)/S times as large as these classical ones.", "The remaining notes are on the crystal's structure and ground state.", "r²SCAN leaves the 4f electron of trivalent Ce at the Fermi level, which can make an insulator a metal. A partly filled 4f shell has several states in r²SCAN, and a calculation can end in one that is up to 0.1 eV per atom above the lowest.", "r²SCAN+rVV10 can choose the wrong magnetic order, or give one to a crystal that really has none."], "caution": "Some of these results are doubtful; see the notes after them.", "values": {"curie_temperature_K": null}, "structure": {"cell": {"a": 17.655, "b": 6.579, "c": 9.362}, "sites": [["Cs", "4c", 0.0712, 0.25, 0.0415], ["Cs", "4c", 0.2797, 0.25, 0.3388], ["Ce", "4c", 0.4401, 0.25, 0.934], ["As", "4c", 0.1368, 0.25, 0.6282], ["S", "4c", 0.0914, 0.25, 0.4044], ["S", "8d", 0.062, 0.5049, 0.7007], ["Cl", "4c", 0.2787, 0.25, 0.9707], ["Cl", "4c", 0.3918, 0.25, 0.6411]], "relaxed_in": "r²SCAN+rVV10", "starting_structure": "a calculated one from the Materials Project"}, "ground_state": {"method": "r²SCAN+rVV10", "program": "dft", "energy_above_hull_meV_per_atom": 9, "magnetic_order": "ferromagnetic", "kind_of_order_is_decided_in_this_method": false}, "notes_on_the_results": {"notes": ["Because of the f moments of Ce, none of the figures below is given as a value.", "In this calculation it is an insulator. Its spins are Ce 1.00 μB, with what they induce around them. Spin–orbit coupling is left out, and the functional describes the f moments of Ce badly, so what follows may be far from the truth.", "The chief couplings in meV, each with the first atom's number of such neighbours: Ce–Ce +0.96 (2 at 4.10 Å), −0.02 (2 at 6.58 Å).", "All of one atom's couplings add up to: Ce +1.90 meV. The model fades them out between 7 and 14 Å, and each sum is of the faded ones, though the chief couplings are given whole.", "In the model this order is stable against every small turn, so no spiral, canting or other order lies lower.", "In a classical Monte Carlo (UppASD) it orders at 0.47 K, against 7.3 K in mean field. Its couplings of over a twentieth of the strongest join the spins only into chains. The Monte Carlo's figure then rests on what little holds the order together, and on the shape of the sample that was simulated, so it isn't given as a value. Whether and where the real crystal orders would also depend on quantum fluctuations and on the anisotropy, which is left out. The Curie–Weiss temperature is +7.3 K for these classical spins.", "Magnons, by UppASD's linear spin-wave theory without anisotropy: their band is 7.8 meV wide, and the stiffness D of ħω = Dq² is 0.90 meV Å², the geometric mean of three principal values that run from 0.12 to 20. That is an exchange stiffness A of 0.00 pJ/m.", "In our tests this response put near neighbours' couplings up to about 4 meV too far in favour of the order that it started from. With couplings as weak as these, that can decide whether the order is stable, and raise its temperature and its magnons' energies and speeds.", "The remaining notes are on the crystal's structure and ground state.", "The magnetic order is undecided, since the runs disagree on how the lowest states rank.", "The magnetic order is in doubt, since the runs that ranked the orders may have filled the orbitals differently.", "Beside the open 4f shell of trivalent Ce, the gap in r²SCAN+rVV10 usually opens at the 4f levels, and one of this size was typically a third of HSE06's in our tests."]}, "run_times": {"this_property": ["r²SCAN single point (36 atoms, 18 k-points, spin-polarised, light settings): 85 s on 16 vCPUs (Intel Xeon).", "r²SCAN single point with exchange couplings (36 atoms, 30 k-points, spin-polarised): 26 min on 32 vCPUs (Intel Xeon).", "UppASD, classical Heisenberg Monte Carlo temperature scan with the model's ground state and spin waves (4 spins and 88 couplings per cell, supercells of some thousands of spins): 16 s on 16 vCPUs (AMD EPYC).", "Together these used 14 vCPU-hours."]}}